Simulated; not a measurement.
{"material": "amorphous Zr₈₇Hf₁₃ oxide", "nominal_atomic_percent": {"Hf": 4.33, "O": 66.67, "Zr": 29.0}, "how_its_cells_were_made": "The learned potential PET-MAD-S 1.6 cooled 6 melts of about 100 atoms (starting temperature 3500 to 4100 K) at 76 to 260 K/ps, with its pressure corrected to DFT's, to 45% of their starting temperature, and then to 300 K in a few ps. VASP, in r²SCAN+rVV10 without spin, then relaxed each glass's atoms and volume at 0 K. Springs kept the hot anions from pairing. So fast a quench leaves more disorder than a real glass has, and the composition may really crystallise or unmix.", "cell": "Number 5 of 6. One cell's values scatter about the glass's.", "atoms_in_the_cell": {"Hf": 5, "O": 68, "Zr": 29}, "structure": {"method": "A learned potential's quench, last relaxed in r²SCAN+rVV10 by our DFT code.", "cubic_cell_side_angstrom": 10.857, "positions_angstrom": {"Hf": [[8.2, 4.69, 3.26], [8.53, 7.13, 5.26], [7.1, 3.47, 10.5], [3.15, 10.01, 5.76], [0.81, 0.52, 7.54]], "O": [[0.44, 1.29, 3.27], [4.29, 2.9, 3.33], [0.38, 3.04, 0.71], [1.7, 5.72, 6.27], [2.12, 3.84, 4.5], [7.49, 9.99, 10.7], [3.29, 3.3, 1.06], [4.1, 8.52, 1.49], [5.3, 9.71, 6.23], [6.46, 1.77, 9.45], [3.91, 6.12, 1.96], [5.99, 0.8, 2.95], [9.56, 9.17, 9.2], [1.72, 1.16, 5.83], [7.26, 1.07, 5.46], [6.94, 5.99, 6.0], [9.67, 6.98, 7.14], [9.11, 5.03, 5.04], [10.79, 7.08, 4.72], [6.51, 4.48, 8.75], [0.27, 9.33, 2.25], [4.85, 3.3, 6.14], [10.69, 3.35, 6.1], [4.05, 7.47, 9.88], [7.03, 3.52, 4.6], [8.31, 3.22, 7.07], [6.54, 8.04, 4.6], [9.39, 7.93, 0.96], [10.62, 5.1, 2.83], [7.19, 8.09, 7.18], [1.87, 7.37, 2.61], [9.96, 0.69, 5.71], [7.53, 10.68, 7.96], [0.59, 6.4, 0.64], [3.34, 8.24, 6.94], [8.97, 9.13, 5.16], [2.84, 5.23, 10.28], [4.63, 5.78, 7.31], [8.99, 0.06, 2.88], [3.09, 0.12, 7.68], [2.01, 8.92, 0.27], [5.81, 5.15, 0.16], [4.68, 9.96, 9.24], [9.14, 2.85, 3.28], [9.9, 1.2, 8.3], [10.16, 0.29, 0.22], [6.62, 8.39, 1.78], [2.88, 0.56, 2.42], [1.32, 2.28, 8.48], [6.82, 7.52, 10.06], [3.99, 0.81, 4.92], [0.49, 4.51, 9.31], [1.08, 9.45, 6.68], [3.98, 3.36, 8.95], [5.93, 2.86, 1.21], [1.65, 9.96, 4.3], [5.37, 10.79, 0.74], [8.93, 6.11, 9.99], [1.15, 10.29, 9.24], [8.08, 1.58, 0.78], [1.35, 7.57, 8.8], [3.9, 8.82, 4.09], [8.37, 4.67, 1.17], [3.34, 1.3, 10.38], [4.41, 6.22, 4.74], [9.01, 3.29, 9.8], [6.4, 5.66, 2.69], [8.62, 6.78, 3.15]], "Zr": [[5.14, 7.54, 3.08], [8.93, 2.38, 5.3], [6.6, 4.25, 6.76], [10.69, 7.2, 2.5], [10.28, 4.82, 0.11], [2.77, 9.1, 8.86], [5.32, 7.58, 6.24], [5.62, 1.9, 4.57], [10.85, 9.34, 10.79], [4.83, 4.4, 1.98], [5.47, 8.93, 10.76], [4.36, 1.47, 1.44], [8.47, 7.63, 8.74], [10.27, 3.21, 8.16], [4.65, 5.38, 9.34], [7.72, 6.78, 0.94], [10.04, 1.72, 1.72], [10.46, 10.32, 4.2], [2.23, 3.25, 10.13], [2.6, 6.92, 0.61], [7.29, 10.02, 6.19], [2.28, 1.79, 4.09], [3.48, 4.84, 5.75], [7.31, 10.73, 1.73], [8.37, 0.57, 9.59], [0.81, 7.47, 6.94], [0.31, 4.94, 4.79], [2.42, 9.35, 2.52], [4.51, 1.19, 8.87]]}}, "density": {"method": "The volume that VASP's r²SCAN+rVV10 gave after the learned potential's quench.", "known_error": "It was 4% from the measured density (root mean square) in 45 oxide glasses and dense films.", "g_per_cm3": 6.0}, "thermal_conductivity": {"method": "Calculated by the harmonic theory of Allen and Feldman, in r²SCAN+rVV10 without spin, by our plane-wave PAW DFT code. That relaxed the cell's atoms again at its volume, to 0.003 eV/Å, and found its force constants by perturbation theory, at 500 eV and Γ. They were interpolated to 4×4×4 wavevectors, with the long-ranged forces of the Born charges. A mode's diffusivity sums its couplings to the others by the heat flux, and we gave that sum's delta function a Gaussian's standard deviation of 1.1 meV, which is four spacings of the lower half of the modes. The modes have Bose–Einstein statistics, and the structure is frozen at every temperature. Anharmonicity, the long free paths of sound waves, any electrons' heat and a film's interfaces are left out.", "known_error": "It usually reads low, and it failed its check on films. For about 55 bulk oxide glasses at room temperature, it gave a median 0.8 of the measured value, and 0.65 to 1.1 for eight in ten. About a quarter of those were measured as diffusivities, which we multiplied by our own heat capacities. For 19 oxide and nitride films the median was 0.8 too, but that range was 0.5 to 1.6, and it predicted the changes between one laboratory's films no better than assuming none. In–Zn and In–Ga–Zn oxides read 0.45 to 0.75, and no oxide of Hf or Zr could be checked. Other temperatures are nearly unchecked, and the cold values can be much lower still, as Si₃N₄'s was at 100 K.", "at_300_k_w_per_m_k": 1.02, "along_x_y_and_z_at_300_k_w_per_m_k": [1.08, 1.01, 0.964], "by_temperature_w_per_m_k": {"100 K": 0.495, "150 K": 0.701, "200 K": 0.847, "250 K": 0.948, "300 K": 1.02, "400 K": 1.1, "500 K": 1.15, "600 K": 1.18}}, "dielectric_response": {"method": "Perturbation theory in r²SCAN+rVV10 by our DFT code, on a shifted 2×2×2 mesh, with the ions' part from the harmonic modes at Γ. One soft mode can dominate that part in a cell.", "known_error": "These weren't themselves checked against measurements. In 356 oxide cells both constants were a median 2% above those of a method in VASP, whose static constant erred by about 25% against measured oxides. That one was 1.6 to 1.8 times too high for five of nine films with much La or Zr, and only 0.4 to 0.6 of the four highest measured constants, those of Nb₂O₅, SrTa₂O₆, LaLuO₃ and a bismuth borate.", "electronic_dielectric_constant": 4.65, "static_dielectric_constant": 27.2, "mean_born_charges_e": {"Hf": 5.18, "O": -2.58, "Zr": 5.16}}, "notes_on_the_results": {"remarks": ["1 of the 6 melts showed Bragg peaks at first, and ended amorphous only when cooled again, faster."]}, "run_times": ["r²SCAN+rVV10 relaxation, perturbation theory with a field and Allen–Feldman sums in our DFT code (102 atoms): 605 s on 16 vCPUs (AMD EPYC)."]}